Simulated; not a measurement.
{"formula": "Na2MoO2F4", "space_group": "P2_1/c", "property": "band gap", "method": {"name": "HSE06, without phonons or spin–orbit coupling, but for the values that name the coupling", "program": "dft"}, "notes": ["HSE06's band edges were sought on its k-mesh, at points where the ground state's bands lie at or near their edges, and where its own levels pointed to a narrower gap. So a place that symmetry doesn't fix is usually taken from those bands, and is only rough.", "Coordinates of k are in the reciprocal axes of the conventional cell."], "values": {"band_gap_eV": 5.26, "gap_type": "indirect, but nearly direct", "valence_top_at": "zone-boundary point k = (0.5, 0, 0)", "conduction_bottom_at": "near k = (0.49, 0.23, 0.01)", "least_direct_gap_eV": 5.28, "least_direct_gap_at": "near k = (0.5, 0.07, 0)", "band_gap_with_spin_orbit_eV": 5.25}, "structure": {"cell": {"a": 5.483, "b": 5.68, "c": 16.327, "beta": 91.35}, "sites": [["Na", "4e", 0.2276, 0.2233, 0.119], ["Na", "4e", 0.2399, 0.7205, 0.7492], ["Mo", "4e", 0.2783, 0.2219, 0.3824], ["O", "4e", 0.1685, 0.2368, 0.4785], ["O", "4e", 0.4503, 0.6309, 0.6108], ["F", "4e", 0.0159, 0.5339, 0.1644], ["F", "4e", 0.0863, 0.0169, 0.8374], ["F", "4e", 0.3554, 0.172, 0.2563], ["F", "4e", 0.409, 0.5917, 0.8879]], "relaxed_in": "r²SCAN", "starting_structure": "a calculated one from the Materials Cloud three-dimensional crystals database, as copied in the data set Massive Atomic Diversity"}, "ground_state": {"method": "r²SCAN", "program": "dft", "energy_above_hull_meV_per_atom": 0, "band_gap_eV": 4.0, "magnetic_order": "none"}, "notes_on_the_results": {"notes": ["At their nearest, the two edges' k-points lie 0.25 Å⁻¹ apart.", "The gap with spin–orbit coupling is HSE06's, less the 0.01 eV that the coupling takes from the gap in r²SCAN on this structure."], "on_the_method": {"known_error": "In our tests on 35 oxides of early transition metals to which it gave over 4 eV, HSE06's gap was always wider than the measured one, mostly an edge of absorption, by 1.0 eV on average."}}, "run_times": {"this_property": ["HSE06 single point with band energies (36 atoms, 12 k-points, bands at 8 k-points): 40 s on 16 vCPUs (AMD EPYC).", "r²SCAN+SOC single point with band energies (36 atoms, 18 k-points, with a search for the band edges over many further k-points): 37 s on 16 vCPUs (AMD EPYC).", "Together these used 21 vCPU-minutes.", "Of these, the runs added for a study of the band edges with spin–orbit coupling (methods run: r²SCAN+SOC) used 9.9 vCPU-minutes.", "A calculation may also rest on runs that weren't added for it."]}}